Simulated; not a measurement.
{"formula": "NaUO2(BO3)", "space_group": "Pbcm", "property": "large polarons", "method": {"name": "r²SCAN, by Fröhlich's model and Feynman's solution of it, from the band masses, the Born charges and the vibrations at Γ", "program": "dft", "known_error": "In our tests on six simple semiconductors and halides, the electrons' coupling lay within 20% of the value that follows from measurements in five (listed by Devreese, arXiv:cond-mat/0004497) and was half of it in CuCl (whose measured phonon we took from memory), and holes, edges of d or f bands and compounds of Pb, Bi or Po weren't tested."}, "notes": ["Spin–orbit coupling is left out. Where an edge is made of the levels of U, other than s levels, it can change that carrier's mass severalfold, and the other values change with the mass.", "Masses are in electron masses, at the polar phonons' energy from each band edge, and α is the Fröhlich coupling. The model leaves out short-range forces, which can trap a carrier whatever its α.", "The remaining notes are on the crystal's structure and ground state.", "Where empty 5f levels set the gap, that in r²SCAN can be far narrower than a hybrid functional's, and we haven't tested it against measurement.", "With spin–orbit coupling a gap in r²SCAN is usually too narrow, so it needn't be nearer the real one than the gap without."], "caution": "Some of these results are doubtful; see the notes after them.", "values": {"electron_frohlich_coupling": null, "electron_polaron_binding_meV": null, "electron_polaron_mass_m_e": null, "hole_frohlich_coupling": null, "hole_polaron_binding_meV": null, "hole_polaron_mass_m_e": null, "mean_longitudinal_polar_phonon_meV": null}, "structure": {"cell": {"a": 5.819, "b": 10.651, "c": 6.869}, "sites": [["Na", "4c", 0.1064, 0.25, 0], ["U", "4d", 0.4, 0.5662, 0.25], ["B", "4d", 0.2964, 0.8513, 0.25], ["O", "4d", 0.16, 0.4576, 0.25], ["O", "4d", 0.1773, 0.741, 0.25], ["O", "4d", 0.3525, 0.1724, 0.25], ["O", "8e", 0.3666, 0.5887, 0.5826]], "relaxed_in": "r²SCAN", "starting_structure": "a measured one from the Crystallography Open Database"}, "ground_state": {"method": "r²SCAN", "program": "dft", "energy_above_hull_meV_per_atom": 0, "magnetic_order": "none"}, "notes_on_the_results": {"notes": ["A polar vibration is so soft that the coupling depends on small errors in the forces. The lowest polar one lies at 21 cm⁻¹, and its kinetic energy is 94% Na. Adding (2.5 meV)² to the square of each vibration's energy changes the coupling by more than our limit of 8%.", "ε∞ is 3.39 and ε₀ is too large to be sure of, and 1/ε∞ − 1/ε₀, as a mean over directions, is 0.214. The longitudinal polar modes that screen most lie between 10 and 164 meV. One mean stands for them only roughly. Of all this, only ε∞ counts as a value.", "Electrons, at Γ: the conductivity mass is 15, and α uses ⟨√m⟩² = 19. Summed over the polar modes, α is 18.02, and with a mean phonon of 46 meV the length √(ħ/2mω) is 2.1 Å. The polaron is bound by 1700 meV, and its mass is 77000. With the band's anisotropy, the coupling is taken to add to the polaron's mass as α = 22.88 would in a round band. By direction and band, the masses run from about 8.3 to 70 or more, so one mass stands for them only roughly. The polaron's binding and mass are unsure, since so strongly coupled a carrier may well trap itself and hop, which a large polaron's model doesn't describe. None of these numbers for the electrons counts as a value, since they rest on that soft vibration.", "Holes, at Γ: the conductivity mass is 1.2, and α uses ⟨√m⟩² = 2.0. Summed over the polar modes, α is 5.72, and with a mean phonon of 46 meV the length √(ħ/2mω) is 6.5 Å. The polaron is bound by 290 meV, and its mass is 81. With the band's anisotropy, the coupling is taken to add to the polaron's mass as α = 9.11 would in a round band. By direction and band, the masses run from about 0.46 to 13 or more, so one mass stands for them only roughly. The polaron's binding and mass are unsure, since so strongly coupled a carrier may well trap itself and hop, which a large polaron's model doesn't describe. At 0.54 Å⁻¹ from this edge the band is still within 0.02 eV of it, where even the heaviest fitted mass would put it 0.08 eV away. So the band is flatter along that way than the model takes it to be, or has another valley there, and these carriers' values are rough. None of these numbers for the holes counts as a value, since they rest on that soft vibration.", "The lowest vibration at Γ, at 18 cm⁻¹, is too near zero to tell whether the crystal would distort."]}, "run_times": {"this_property": ["r²SCAN DFPT Γ-point phonons, permittivity and Born charges with their ground state (32 atoms, 36 k-points, 144-point k-mesh for the field's response in a reduced basis): 19 min on 16 vCPUs (Intel Xeon).", "r²SCAN single point with band energies (32 atoms, 24 k-points, bands at 56 k-points): 24 s on 16 vCPUs (Intel Xeon).", "Together these used 5.3 vCPU-hours."]}}